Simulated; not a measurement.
{"formula": "Rb2CePd3S6", "space_group": "Fmmm", "property": "band gap", "method": {"name": "HSE06, without phonons or spin–orbit coupling, but for the values that name the coupling", "program": "dft", "known_error": "In our three tests on gaps that end in an empty f level, HSE06 without spin–orbit coupling lay 0 to 1.1 eV above the measured optical gap."}, "notes": ["HSE06's band edges were sought on its k-mesh, at points where the ground state's bands lie at or near their edges, and where its own levels pointed to a narrower gap. So a place that symmetry doesn't fix is usually taken from those bands, and is only rough.", "Coordinates of k are in the reciprocal axes of the conventional cell.", "The remaining notes are on the crystal's structure and ground state.", "r²SCAN leaves the 4f electron of trivalent Ce at the Fermi level, which can make an insulator a metal. A partly filled 4f shell has several states in r²SCAN, and a calculation can end in one that is up to 0.1 eV per atom above the lowest."], "caution": "The crystal's structure or ground state is in some doubt; see the notes after the results.", "values": {"band_gap_eV": 1.76, "gap_type": "indirect, but nearly direct", "valence_top_at": "near k = (0.67, 0, 0)", "conduction_bottom_at": "zone-boundary point k = (0, 1, 1)", "least_direct_gap_eV": 1.78, "least_direct_gap_at": "near k = (0.35, 0, 1)", "band_gap_with_spin_orbit_eV": 1.67}, "structure": {"cell": {"a": 9.781, "b": 14.294, "c": 16.963}, "sites": [["Rb", "8f", 0.25, 0.25, 0.25], ["Rb", "8h", 0, 0.2037, 0], ["Ce", "8i", 0, 0, 0.3313], ["Pd", "8g", 0.3241, 0, 0], ["Pd", "16n", 0.1606, 0, 0.1558], ["S", "16m", 0, 0.1118, 0.1972], ["S", "32p", 0.1933, 0.1128, 0.4005]], "relaxed_in": "r²SCAN+rVV10", "starting_structure": "a guess, made by putting other elements into another crystal's structure, and relaxing or resizing it with learned potentials"}, "ground_state": {"method": "r²SCAN+rVV10", "program": "dft", "energy_above_hull_meV_per_atom": 0, "band_gap_eV": 0.91, "magnetic_order": "none"}, "notes_on_the_results": {"notes": ["At their nearest, the two edges' k-points lie 0.21 Å⁻¹ apart.", "The gap with spin–orbit coupling is HSE06's, less the 0.09 eV that the coupling takes from the gap in r²SCAN on this structure.", "The remaining notes are on the crystal's structure and ground state.", "Its Ce comes out tetravalent, with no moment, which is doubtful in a compound without N, O, F or Cl: in our tests Ce was trivalent in all 30 such compounds that had a gap and a measured structure, though most of their formulas ask for that. So the real crystal, if it exists, may have moments on Ce, and then a narrower gap or none, whatever the method's usual error."]}, "run_times": {"this_property": ["HSE06 single point with band energies (24 atoms, 32 k-points, bands at 7 k-points): 5.9 min on 32 vCPUs (Intel Xeon).", "r²SCAN single point (24 atoms, 16 k-points): 30 s on 4 vCPUs (Intel Xeon).", "r²SCAN single point (24 atoms, 72 k-points): 11 s on 16 vCPUs (Intel Xeon).", "r²SCAN single point with band energies, 2 runs (24 atoms, 45 k-points): 21 s (bands at 53 k-points) and 32 s (bands at 43 k-points) on 16 vCPUs (Intel Xeon).", "r²SCAN+SOC single point with band energies (24 atoms, 32 k-points, with a search for the band edges over many further k-points): 28 s on 16 vCPUs (Intel Xeon).", "Together these used 3.6 vCPU-hours.", "Of these, the runs added for a study of the band edges with spin–orbit coupling (methods run: r²SCAN, r²SCAN+SOC) used 27 vCPU-minutes.", "A calculation may also rest on runs that weren't added for it."]}}